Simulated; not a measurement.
{"formula": "Ti2Co3Zn", "space_group": "P4/mmm", "property": "magnetic ground state among collinear orders", "method": {"name": "r²SCAN", "program": "dft", "known_error": "On metals of V to Ni other than oxides and halides in our tests, it told rightly whether a magnet has a net moment or is an antiferromagnet in 82 of 96, made strong magnets' net moments 14% too large on average, and gave moments to 13 of 22 that have no magnetic order. Its competing phases and elements may have used any of our builds. Put on one zero, their energies agreed within 0.13 meV per atom in nine of ten, but about one magnetic run in fifty ended in another state."}, "notes": ["The moments are spins alone, and a site's is that within a sphere whose radius is about 0.4 of its atom's shortest bond.", "A label such as Co1 counts that element's sites, in the structure's order.", "r²SCAN puts the magnetic metals Cr, Fe and Co too low in energy beside many of their compounds, so one that has been made can seem unstable, most of all where that element is among its competing phases.", "Plain r²SCAN's moments in the antiferromagnetic metals that we tested were about right where the measured ones are large, but 1 to 2 μB too high where those are about 2 μB or less. Plain r²SCAN also gives moments, small or large, to many metals that have no magnetic order."], "caution": "Some of these results are doubtful; see the notes after them.", "values": {"magnetic_order": "antiferromagnetic", "kind_of_order_is_decided_in_this_method": false, "net_moment_μB_per_formula_unit": 0.0, "site_moments_μB": {"Ti": [0.31, -0.31], "Co1": [1.27, -1.27], "Co2": [1.18, -1.18]}, "list_of_orders": [{"order": "spins opposed in all of the Co2–Co2 pairs at 2.86 Å, half of the Co1–Co2 pairs at 2.88 Å and none of the Co1–Co1 pairs at 2.96 Å", "energy_meV_per_magnetic_atom": -20}, {"order": "spins opposed in all of the Co2–Co2 pairs at 2.86 Å, all of the Co1–Co2 pairs at 2.88 Å and none of the Co1–Co1 pairs at 2.96 Å", "energy_meV_per_magnetic_atom": -19.9}, {"order": "the ground state's order (spins opposed in all of the Co2–Co2 pairs at 2.86 Å, none of the Co1–Co2 pairs at 2.88 Å and none of the Co1–Co1 pairs at 2.96 Å)", "energy_meV_per_magnetic_atom": -18.1}, {"order": "parallel spins", "energy_meV_per_magnetic_atom": 0}]}, "structure": {"cell": {"a": 2.991, "c": 8.526}, "sites": [["Ti", "2g", 0, 0, 0.1751], ["Co", "1c", 0.5, 0.5, 0], ["Co", "2h", 0.5, 0.5, 0.3343], ["Zn", "1b", 0, 0, 0.5]], "relaxed_in": "r²SCAN", "starting_structure": "a calculated one from the Alexandria database"}, "ground_state": {"method": "r²SCAN", "program": "dft", "energy_above_hull_meV_per_atom": 28}, "notes_on_the_results": {"notes": ["By their coarse meshes of k-points, the list's energies can be several meV off.", "The magnetic order is undecided, since the lowest states are too close to rank with confidence. One of them has a net moment of 0.8 μB per formula unit, and the values are for another. Spins are opposed in all of the Co2–Co2 pairs at 2.83 Å and in none of the Co1–Co2 pairs at 2.85 Å. The spins form (001) layers 2.9 Å apart, three up and three down.", "This is the lowest state found from 15 collinear starts. The list's distances and energies, per Co, are from rougher runs with fewer k-points, on the structure relaxed from parallel spins. With the two compared states relaxed and with the full k-points, this state lies 26 meV per Co below parallel spins. The order that is lowest in the list ends 0.5 meV per Co above this one. The list leaves out further states, from +21 up."]}}